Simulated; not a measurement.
{"formula": "Tl3NpF8", "space_group": "Pm-3m", "property": "effective masses", "method": {"name": "r²SCAN without spin–orbit coupling or phonons, as the bare bands' conductivity masses, averaged over each edge's carriers at 300 K", "program": "The DFT code and BoltzTraP2 26.3.1"}, "notes": ["The distance to the next band is the least at one k-point, among the states within 0.1 eV of the edge.", "The masses are averaged over magnetic domains.", "The moments are held in their order, which a real crystal may have lost at 300 K. Another order, even of nearly the same energy, can halve or double a heavy mass.", "In reality an actinide's 5f bands are much changed by spin–orbit coupling and by correlation, which are left out, so the figures for any edge that is made of them are only a rough guide.", "The remaining notes are on the crystal's structure and ground state.", "A partly filled 5f shell has several states in r²SCAN, and a calculation can end in one that is up to 0.1 eV per atom above the lowest, with another gap and another ranking of the magnetic orders.", "The ground state's moments on neptunium are the spins alone, without the orbital moments that spin–orbit coupling brings. The real moments on neptunium, and their order, may be quite different, or they may vanish.", "r²SCAN puts the filled 5f levels of neptunium too high and the empty ones too low, so the real gap may be much wider than r²SCAN's, as it was by 1.5 to 2 eV in our tests of three dioxides.", "r²SCAN can choose the wrong magnetic order, or give one to a crystal that really has none."], "caution": "Some of these results are doubtful; see the notes after them.", "structure": {"cell": {"a": 6.095}, "sites": [["Tl", "3c", 0, 0.5, 0.5], ["Np", "1a", 0, 0, 0], ["F", "8g", 0.2081, 0.2081, 0.2081]], "relaxed_in": "r²SCAN", "starting_structure": "a calculated one from the Alexandria database"}, "values": {"electron_mass_mₑ": 12, "electron_density_of_states_mass_mₑ": 7.0, "effective_density_of_conduction_states_at_300_K_per_cm3": 4.6e+20, "distance_to_the_next_conduction_band_of_its_spin_eV": 0.37, "hole_mass_mₑ": 4.1, "hole_density_of_states_mass_mₑ": 5.6, "effective_density_of_valence_states_at_300_K_per_cm3": 3.4e+20, "distance_to_the_next_valence_band_of_its_spin_eV": 0.0}, "ground_state": {"method": "r²SCAN", "program": "dft", "energy_above_hull_meV_per_atom": 45, "magnetic_order": "antiferromagnetic", "kind_of_order_is_decided_in_this_method": false}, "notes_on_the_results": {"notes": ["The gap of these bands, 0.62 eV, is well under HSE06's, 2.14, so their edges may be other states than the real ones, or have other shapes.", "The magnetic cell is twice as large as the crystal's primitive cell. That folds the bands, so the next band can be the same one, brought from another wavevector.", "The remaining notes are on the crystal's structure and ground state.", "The magnetic order is undecided, since the lowest states are too close to rank with confidence.", "A distortion to a lower symmetry strains the crystal by up to 0.8%, which is averaged out in the structure that is given."], "on_the_method": {"known_error": "We have no test on magnets or on bands as narrow as its electrons' and holes', whose masses depend strongly on the functional, and whose real carriers often hop as small polarons."}}, "run_times": {"this_property": ["r²SCAN single point with band energies, 5 runs (24 atoms, 5×5×5 k-mesh, spin-polarised): from 33 s (bands at 18 k-points) to 3.3 min (bands at 320 k-points) on 16 vCPUs (Intel Xeon), summing to 8.9 min.", "BoltzTraP2, band interpolation and Boltzmann transport (24 atoms, 10 bands, 155 irreducible k-points): 3 s on 4 vCPUs (AMD EPYC).", "Together these used 2.4 vCPU-hours."]}}